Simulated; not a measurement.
{"formula": "HgBr", "space_group": "I4/mmm", "property": "band gap", "method": {"name": "HSE06, without phonons or spin–orbit coupling, but for the values that name the coupling", "program": "dft", "known_error": ""}, "notes": ["HSE06's band edges were sought on its k-mesh, at points where the ground state's bands lie at or near their edges, and where its own levels pointed to a narrower gap. So a place that symmetry doesn't fix is usually taken from those bands, and is only rough.", "The change that spin–orbit coupling makes to the gap is from HSE06 made self-consistent with it.", "Coordinates of k are in the reciprocal axes of the conventional cell."], "values": {"band_gap_eV": 2.73, "gap_type": "indirect", "valence_top_at": "near k = (0.42, 0, 0)", "conduction_bottom_at": "near k = (0, 0, 0.61)", "least_direct_gap_eV": 3.42, "least_direct_gap_at": "near k = (0.02, 0.02, 0.69)", "band_gap_with_spin_orbit_eV": 2.73, "least_direct_gap_with_spin_orbit_eV": 3.41}, "structure": {"cell": {"a": 4.605, "c": 11.262}, "sites": [["Hg", "4e", 0, 0, 0.1144], ["Br", "4e", 0, 0, 0.344]], "relaxed_in": "r²SCAN+rVV10", "starting_structure": "a measured one from the Crystallography Open Database"}, "ground_state": {"method": "r²SCAN+rVV10", "program": "dft", "energy_above_hull_meV_per_atom": 0, "band_gap_eV": 2.16, "band_gap_with_spin_orbit_eV": 2.16, "magnetic_order": "none"}, "run_times": {"this_property": ["HSE06 single point with band energies, 2 runs (4 atoms): 8 s (32 k-points, bands at 3 k-points) and 12 s (75 k-points, bands at 7 k-points) on 16 vCPUs (Intel Xeon).", "HSE06+SOC single point with band energies (4 atoms, 32 k-points, bands at 3 k-points): 60 s on 16 vCPUs (Intel Xeon).", "Together these used 21 vCPU-minutes."]}}